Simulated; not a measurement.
{"material": "amorphous Al₂Be₂O₅ on GaN", "family": "amorphous insulators on GaN and silicon carbide", "design": {"channel": "GaN", "host": "Al", "guest": "Be", "share": 0.5, "nitrogen": 0}, "what": "one periodic stack of amorphous Al₂Be₂O₅ and GaN(0001), with two interfaces", "formula": "Al32Be32Ga120H18N120O89", "method": "Quenched from the melt with the learned potential PET-MAD, and partly relaxed in r²SCAN with the channel's inner planes held. The barriers use this stack's line-up, HSE06 edges for the channel, and dielectric-dependent PBE0 edges for the vibrating glass. The channel is two mirrored halves, whose backs are capped with hydrogen and face each other across a gap.", "check_against_measurements": {"summary": "Barriers for holes were compared with 18 photoemission values from three groups, mostly of simple oxides on GaN. A change of insulator within one group's values was 0.63 eV off, against 1.03 eV for predicting no change, but among the metal oxides alone it was hardly better than predicting no change. Barriers for electrons failed the same check (1.6 eV off, no better than no change), and oxynitrides, the interface's own dipole and the other properties are unchecked.", "properties": {"barrier for holes": {"bar": "missed, with an error in a change of 0.63 eV, where 0.5 was allowed and predicting no change gives 1.03", "least_change_taken_as_resolved": "0.65 eV"}}, "failed": {"barrier for electrons": "an error in a change of 1.63 eV, against a bar of 0.50 and 1.60 for predicting no change"}}, "known_limit": "Against 12 measured cases on GaN and SiC, ten of this method's conduction edges were within about 0.8 eV, as often high as low. MgO's was about 3 eV too low, and that of an oxide of Al and Ti 1.5 eV too high. So a change in the barrier for electrons between insulators was no better than predicting none.", "caveats": ["By our own rule, a cell is partly crystallised if its cations' strongest Bragg peak is over half a perfect crystal's. Glassy ones have 0.15 to 0.4 of it, and some lie between.", "The hybrid's gaps of these glasses can miss those of real films by about 2 eV either way. Silica's is 9.9 eV against a measured 8.9 (Afanas'ev and Stesmans, 2000), and MgO's barriers on GaN are 2.3 eV for holes and 0.1 for electrons, against a measured 1.2 and 2.8 (Supardan and colleagues, 2019)."], "against_photoemission": "This very pair wasn't compared. In the check's Al₂O₃ on GaN, the insulator's conduction edge over the channel's valence edge is 0.13 eV above the median of 3 series of measurements (whose values span 0.8 eV), and the barrier for holes is within 0.1 eV of the median of 2 series of measurements (whose values span 0.8 eV). In the check's Al₀.₆₄Ti₀.₃₆O₁.₆₈ on GaN, the insulator's conduction edge over the channel's valence edge is 1.55 eV above one group's measured value, and the barrier for holes is 0.66 eV above one group's measured value. This design may miss by another amount.", "quench_ps": 13.8, "partly_crystallised": false, "strongest_bragg_peak_of_the_cations": 0.206, "barriers_ev": {"electrons": 2.745, "holes": 1.766}, "r2scan_gap_at_one_k_point_ev": 1.921, "largest_force_left_ev_angstrom": 0.09, "structure_from_learned_potential": {"lattice_angstrom": [[9.567, 5.524, 0.0], [-9.567, 5.524, 0.0], [0.0, 0.0, 45.551]], "sites_fractional": [["Ga", 0.9981, 0.4974, 0.6151], ["Ga", 0.1642, 0.8335, 0.6149], ["Ga", 0.996, 0.9951, 0.6152], ["Ga", 0.1728, 0.3375, 0.6148], ["Ga", 0.3313, 0.6665, 0.6184], ["Ga", 0.3297, 0.1686, 0.6167], ["Ga", 0.5008, 0.5041, 0.616], ["Ga", 0.6693, 0.8417, 0.6185], ["Ga", 0.5017, 0.9965, 0.6142], ["Ga", 0.6642, 0.3343, 0.6148], ["Ga", 0.8416, 0.6701, 0.6149], ["Ga", 0.8414, 0.1679, 0.6157], ["N", 0.1657, 0.6664, 0.603], ["N", 0.3354, 0.0035, 0.6022], ["N", 0.1644, 0.1657, 0.6025], ["N", 0.3371, 0.5052, 0.6013], ["N", 0.4983, 0.8283, 0.602], ["N", 0.4964, 0.3336, 0.6022], ["N", 0.6714, 0.6721, 0.6043], ["N", 0.8328, 0.0001, 0.6007], ["N", 0.6703, 0.1677, 0.6034], ["N", 0.8325, 0.4981, 0.6008], ["N", 0.0029, 0.8349, 0.5997], ["N", 0.0048, 0.3361, 0.6009], ["Ga", 0.1671, 0.6666, 0.5594], ["Ga", 0.3334, 0.0007, 0.5591], ["Ga", 0.1661, 0.1662, 0.5592], ["Ga", 0.3339, 0.5012, 0.559], ["Ga", 0.4999, 0.8315, 0.5593], ["Ga", 0.4991, 0.3333, 0.559], ["Ga", 0.6676, 0.6683, 0.56], ["Ga", 0.8329, 0.9995, 0.5588], ["Ga", 0.6678, 0.1669, 0.5593], ["Ga", 0.8337, 0.5, 0.5585], ["Ga", 0.0004, 0.8337, 0.558], ["Ga", 0.0006, 0.3336, 0.5586], ["N", 0.0, 0.5, 0.5449], ["N", 0.1667, 0.8333, 0.5449], ["N", 0.0, 0.0, 0.5449], ["N", 0.1667, 0.3333, 0.5449], ["N", 0.3333, 0.6667, 0.5449], ["N", 0.3333, 0.1667, 0.5449], ["N", 0.5, 0.5, 0.5449], ["N", 0.6667, 0.8333, 0.5449], ["N", 0.5, 0.0, 0.5449], ["N", 0.6667, 0.3333, 0.5449], ["N", 0.8333, 0.6667, 0.5449], ["N", 0.8333, 0.1667, 0.5449], ["Ga", 0.0, 0.5, 0.5019], ["Ga", 0.1667, 0.8333, 0.5019], ["Ga", 0.0, 0.0, 0.5019], ["Ga", 0.1667, 0.3333, 0.5019], ["Ga", 0.3333, 0.6667, 0.5019], ["Ga", 0.3333, 0.1667, 0.5019], ["Ga", 0.5, 0.5, 0.5019], ["Ga", 0.6667, 0.8333, 0.5019], ["Ga", 0.5, 0.0, 0.5019], ["Ga", 0.6667, 0.3333, 0.5019], ["Ga", 0.8333, 0.6667, 0.5019], ["Ga", 0.8333, 0.1667, 0.5019], ["N", 0.1667, 0.6667, 0.4879], ["N", 0.3333, 1.0, 0.4879], ["N", 0.1667, 0.1667, 0.4879], ["N", 0.3333, 0.5, 0.4879], ["N", 0.5, 0.8333, 0.4879], ["N", 0.5, 0.3333, 0.4879], ["N", 0.6667, 0.6667, 0.4879], ["N", 0.8333, 1.0, 0.4879], ["N", 0.6667, 0.1667, 0.4879], ["N", 0.8333, 0.5, 0.4879], ["N", 0.0, 0.8333, 0.4879], ["N", 1.0, 0.3333, 0.4879], ["Ga", 0.1667, 0.6667, 0.4449], ["Ga", 0.3333, 1.0, 0.4449], ["Ga", 0.1667, 0.1667, 0.4449], ["Ga", 0.3333, 0.5, 0.4449], ["Ga", 0.5, 0.8333, 0.4449], ["Ga", 0.5, 0.3333, 0.4449], ["Ga", 0.6667, 0.6667, 0.4449], ["Ga", 0.8333, 1.0, 0.4449], ["Ga", 0.6667, 0.1667, 0.4449], ["Ga", 0.8333, 0.5, 0.4449], ["Ga", 0.0, 0.8333, 0.4449], ["Ga", 1.0, 0.3333, 0.4449], ["N", 0.0, 0.5, 0.4309], ["N", 0.1667, 0.8333, 0.4309], ["N", 0.0, 0.0, 0.4309], ["N", 0.1667, 0.3333, 0.4309], ["N", 0.3333, 0.6667, 0.4309], ["N", 0.3333, 0.1667, 0.4309], ["N", 0.5, 0.5, 0.4309], ["N", 0.6667, 0.8333, 0.4309], ["N", 0.5, 0.0, 0.4309], ["N", 0.6667, 0.3333, 0.4309], ["N", 0.8333, 0.6667, 0.4309], ["N", 0.8333, 0.1667, 0.4309], ["Ga", 0.0, 0.5, 0.3879], ["Ga", 0.1667, 0.8333, 0.3879], ["Ga", 0.0, 0.0, 0.3879], ["Ga", 0.1667, 0.3333, 0.3879], ["Ga", 0.3333, 0.6667, 0.3879], ["Ga", 0.3333, 0.1667, 0.3879], ["Ga", 0.5, 0.5, 0.3879], ["Ga", 0.6667, 0.8333, 0.3879], ["Ga", 0.5, 0.0, 0.3879], ["Ga", 0.6667, 0.3333, 0.3879], ["Ga", 0.8333, 0.6667, 0.3879], ["Ga", 0.8333, 0.1667, 0.3879], ["N", 0.1667, 0.6667, 0.3738], ["N", 0.3333, 1.0, 0.3738], ["N", 0.1667, 0.1667, 0.3738], ["N", 0.3333, 0.5, 0.3738], ["N", 0.5, 0.8333, 0.3738], ["N", 0.5, 0.3333, 0.3738], ["N", 0.6667, 0.6667, 0.3738], ["N", 0.8333, 1.0, 0.3738], ["N", 0.6667, 0.1667, 0.3738], ["N", 0.8333, 0.5, 0.3738], ["N", 0.0, 0.8333, 0.3738], ["N", 1.0, 0.3333, 0.3738], ["H", 0.3333, 1.0, 0.3514], ["H", 0.1667, 0.1667, 0.3514], ["H", 0.3333, 0.5, 0.3514], ["H", 0.5, 0.8333, 0.3514], ["H", 0.6667, 0.6667, 0.3514], ["H", 0.6667, 0.1667, 0.3514], ["H", 0.8333, 0.5, 0.3514], ["H", 0.0, 0.8333, 0.3514], ["H", 1.0, 0.3333, 0.3514], ["Ga", 0.0041, 0.5047, 0.0008], ["Ga", 0.1675, 0.8297, 0.0001], ["Ga", 0.9929, 0.008, 0.9996], ["Ga", 0.1685, 0.3326, 0.0048], ["Ga", 0.3294, 0.6614, 0.0014], ["Ga", 0.3338, 0.1676, 0.9967], ["Ga", 0.5039, 0.4996, 0.0007], ["Ga", 0.6634, 0.8268, 0.001], ["Ga", 0.4974, 0.9874, 0.9972], ["Ga", 0.6661, 0.3291, 0.0066], ["Ga", 0.8337, 0.6683, 0.0023], ["Ga", 0.8479, 0.1709, 0.9948], ["N", 0.165, 0.6658, 0.0166], ["N", 0.337, 0.0027, 0.0116], ["N", 0.1694, 0.1655, 0.0139], ["N", 0.3363, 0.496, 0.0151], ["N", 0.4966, 0.8273, 0.0147], ["N", 0.4989, 0.3288, 0.0142], ["N", 0.6657, 0.6637, 0.0162], ["N", 0.8237, 0.9973, 0.015], ["N", 0.6688, 0.1603, 0.0104], ["N", 0.8327, 0.4976, 0.0148], ["N", 0.0032, 0.8409, 0.0126], ["N", 0.0025, 0.3353, 0.0136], ["Ga", 0.1668, 0.6669, 0.058], ["Ga", 0.3344, 0.0008, 0.0556], ["Ga", 0.1673, 0.1653, 0.0572], ["Ga", 0.3345, 0.5006, 0.0578], ["Ga", 0.4998, 0.8327, 0.057], ["Ga", 0.4981, 0.3326, 0.0575], ["Ga", 0.6663, 0.6669, 0.0578], ["Ga", 0.8318, 0.9994, 0.057], ["Ga", 0.6671, 0.1628, 0.0562], ["Ga", 0.8345, 0.501, 0.058], ["Ga", 0.0014, 0.8354, 0.0565], ["Ga", 0.999, 0.333, 0.0571], ["N", 0.0, 0.5, 0.0711], ["N", 0.1667, 0.8333, 0.0711], ["N", 0.0, 0.0, 0.0711], ["N", 0.1667, 0.3333, 0.0711], ["N", 0.3333, 0.6667, 0.0711], ["N", 0.3333, 0.1667, 0.0711], ["N", 0.5, 0.5, 0.0711], ["N", 0.6667, 0.8333, 0.0711], ["N", 0.5, 0.0, 0.0711], ["N", 0.6667, 0.3333, 0.0711], ["N", 0.8333, 0.6667, 0.0711], ["N", 0.8333, 0.1667, 0.0711], ["Ga", 0.0, 0.5, 0.114], ["Ga", 0.1667, 0.8333, 0.114], ["Ga", 0.0, 0.0, 0.114], ["Ga", 0.1667, 0.3333, 0.114], ["Ga", 0.3333, 0.6667, 0.114], ["Ga", 0.3333, 0.1667, 0.114], ["Ga", 0.5, 0.5, 0.114], ["Ga", 0.6667, 0.8333, 0.114], ["Ga", 0.5, 0.0, 0.114], ["Ga", 0.6667, 0.3333, 0.114], ["Ga", 0.8333, 0.6667, 0.114], ["Ga", 0.8333, 0.1667, 0.114], ["N", 0.1667, 0.6667, 0.1281], ["N", 0.3333, 1.0, 0.1281], ["N", 0.1667, 0.1667, 0.1281], ["N", 0.3333, 0.5, 0.1281], ["N", 0.5, 0.8333, 0.1281], ["N", 0.5, 0.3333, 0.1281], ["N", 0.6667, 0.6667, 0.1281], ["N", 0.8333, 1.0, 0.1281], ["N", 0.6667, 0.1667, 0.1281], ["N", 0.8333, 0.5, 0.1281], ["N", 0.0, 0.8333, 0.1281], ["N", 1.0, 0.3333, 0.1281], ["Ga", 0.1667, 0.6667, 0.171], ["Ga", 0.3333, 1.0, 0.171], ["Ga", 0.1667, 0.1667, 0.171], ["Ga", 0.3333, 0.5, 0.171], ["Ga", 0.5, 0.8333, 0.171], ["Ga", 0.5, 0.3333, 0.171], ["Ga", 0.6667, 0.6667, 0.171], ["Ga", 0.8333, 1.0, 0.171], ["Ga", 0.6667, 0.1667, 0.171], ["Ga", 0.8333, 0.5, 0.171], ["Ga", 0.0, 0.8333, 0.171], ["Ga", 1.0, 0.3333, 0.171], ["N", 0.0, 0.5, 0.1851], ["N", 0.1667, 0.8333, 0.1851], ["N", 0.0, 0.0, 0.1851], ["N", 0.1667, 0.3333, 0.1851], ["N", 0.3333, 0.6667, 0.1851], ["N", 0.3333, 0.1667, 0.1851], ["N", 0.5, 0.5, 0.1851], ["N", 0.6667, 0.8333, 0.1851], ["N", 0.5, 0.0, 0.1851], ["N", 0.6667, 0.3333, 0.1851], ["N", 0.8333, 0.6667, 0.1851], ["N", 0.8333, 0.1667, 0.1851], ["Ga", 0.0, 0.5, 0.2281], ["Ga", 0.1667, 0.8333, 0.2281], ["Ga", 0.0, 0.0, 0.2281], ["Ga", 0.1667, 0.3333, 0.2281], ["Ga", 0.3333, 0.6667, 0.2281], ["Ga", 0.3333, 0.1667, 0.2281], ["Ga", 0.5, 0.5, 0.2281], ["Ga", 0.6667, 0.8333, 0.2281], ["Ga", 0.5, 0.0, 0.2281], ["Ga", 0.6667, 0.3333, 0.2281], ["Ga", 0.8333, 0.6667, 0.2281], ["Ga", 0.8333, 0.1667, 0.2281], ["N", 0.1667, 0.6667, 0.2421], ["N", 0.3333, 1.0, 0.2421], ["N", 0.1667, 0.1667, 0.2421], ["N", 0.3333, 0.5, 0.2421], ["N", 0.5, 0.8333, 0.2421], ["N", 0.5, 0.3333, 0.2421], ["N", 0.6667, 0.6667, 0.2421], ["N", 0.8333, 1.0, 0.2421], ["N", 0.6667, 0.1667, 0.2421], ["N", 0.8333, 0.5, 0.2421], ["N", 0.0, 0.8333, 0.2421], ["N", 1.0, 0.3333, 0.2421], ["H", 0.3333, 1.0, 0.2645], ["H", 0.1667, 0.1667, 0.2645], ["H", 0.3333, 0.5, 0.2645], ["H", 0.5, 0.8333, 0.2645], ["H", 0.6667, 0.6667, 0.2645], ["H", 0.6667, 0.1667, 0.2645], ["H", 0.8333, 0.5, 0.2645], ["H", 0.0, 0.8333, 0.2645], ["H", 1.0, 0.3333, 0.2645], ["O", 0.6724, 0.9896, 0.8447], ["O", 0.0453, 0.3122, 0.7997], ["Al", 0.4029, 0.351, 0.8743], ["O", 0.9056, 0.6672, 0.7409], ["Al", 0.1465, 0.7594, 0.794], ["O", 0.5314, 0.5295, 0.8675], ["Be", 0.1762, 0.3271, 0.908], ["Al", 0.3963, 0.4985, 0.7824], ["O", 0.8486, 0.8794, 0.8032], ["O", 0.8081, 0.5911, 0.7974], ["O", 0.6945, 0.6358, 0.9169], ["Be", 0.3938, 0.3761, 0.9421], ["O", 0.8618, 0.2601, 0.9555], ["O", 0.167, 0.8642, 0.6554], ["O", 0.9715, 0.1086, 0.9685], ["O", 0.3862, 0.0562, 0.7023], ["O", 0.9054, 0.6699, 0.6526], ["Be", 0.8929, 0.5152, 0.7894], ["Be", 0.1305, 0.4816, 0.7882], ["O", 0.7399, 0.5301, 0.6955], ["Al", 0.5751, 0.6555, 0.8953], ["O", 0.6971, 0.218, 0.8802], ["Be", 0.7445, 0.0411, 0.7587], ["O", 0.5269, 0.469, 0.8011], ["O", 0.6842, 0.819, 0.8795], ["Al", 0.096, 0.1269, 0.8774], ["O", 0.0769, 0.3733, 0.706], ["O", 0.6829, 0.9071, 0.6569], ["Be", 0.8285, 0.8299, 0.8705], ["Al", 0.3399, 0.012, 0.7665], ["Be", 0.8561, 0.0051, 0.6662], ["O", 0.8117, 0.2729, 0.8323], ["Al", 0.3141, 0.174, 0.6988], ["O", 0.1797, 0.803, 0.8723], ["Be", 0.5852, 0.8749, 0.8691], ["O", 0.0496, 0.5757, 0.7973], ["O", 0.4427, 0.6433, 0.7573], ["O", 0.9984, 0.7247, 0.9123], ["O", 0.676, 0.7104, 0.7145], ["O", 0.1002, 0.0991, 0.7831], ["O", 0.825, 0.365, 0.7747], ["Al", 0.1149, 0.8963, 0.8956], ["Be", 0.0018, 0.0455, 0.7189], ["Be", 0.6656, 0.5255, 0.7822], ["Al", 0.3818, 0.7031, 0.8232], ["O", 0.372, 0.1766, 0.7538], ["O", 0.2737, 0.6092, 0.9645], ["Al", 0.8371, 0.62, 0.9295], ["Al", 0.131, 0.0082, 0.8135], ["O", 0.2865, 0.358, 0.7584], ["Al", 0.3343, 0.9925, 0.666], ["O", 0.9225, 0.9357, 0.7446], ["O", 0.8838, 0.0403, 0.6997], ["Be", 0.553, 0.1317, 0.7094], ["Al", 0.471, 0.8139, 0.772], ["O", 0.1666, 0.1475, 0.72], ["O", 0.3046, 0.9474, 0.9165], ["O", 0.3343, 0.2032, 0.9567], ["Al", 0.5689, 0.8579, 0.935], ["Al", 0.8493, 0.7804, 0.723], ["O", 0.964, 0.4491, 0.6562], ["Be", 0.7882, 0.0934, 0.7103], ["Be", 0.4084, 0.1068, 0.8305], ["O", 0.0451, 0.8236, 0.8131], ["Be", 0.7926, 0.2956, 0.7411], ["O", 0.4806, 0.4974, 0.6569], ["O", 0.1404, 0.4958, 0.7532], ["O", 0.8072, 0.672, 0.9636], ["Al", 0.5746, 0.4378, 0.6781], ["Be", 0.3238, 0.8827, 0.9447], ["O", 0.0236, 0.1948, 0.9071], ["O", 0.7653, 0.4327, 0.9304], ["O", 0.3205, 0.7851, 0.7981], ["O", 0.953, 0.941, 0.6536], ["O", 0.3246, 0.1491, 0.6584], ["Al", 0.7752, 0.4945, 0.7307], ["O", 0.729, 0.0304, 0.9279], ["Be", 0.3373, 0.5051, 0.6684], ["Be", 0.1558, 0.639, 0.9507], ["O", 0.5198, 0.4977, 0.9609], ["O", 0.7785, 0.0749, 0.7913], ["Be", 0.6836, 0.5692, 0.8549], ["Al", 0.8669, 0.2604, 0.7974], ["Al", 0.3651, 0.8818, 0.8776], ["Al", 0.906, 0.142, 0.9363], ["Al", 0.0827, 0.7586, 0.7256], ["O", 0.6295, 0.8977, 0.7483], ["O", 0.1741, 0.8515, 0.7585], ["O", 0.2166, 0.0877, 0.8973], ["Al", 0.6343, 0.1044, 0.9101], ["O", 0.4717, 0.9208, 0.9577], ["O", 0.89, 0.4342, 0.7198], ["O", 0.9001, 0.1713, 0.654], ["O", 0.9793, 0.934, 0.8811], ["O", 0.1918, 0.367, 0.6552], ["O", 0.2957, 0.0278, 0.8051], ["O", 0.3542, 0.5333, 0.7045], ["Al", 0.5542, 0.3474, 0.8231], ["O", 0.4033, 0.2502, 0.8446], ["O", 0.4666, 0.682, 0.9194], ["O", 0.4656, 0.3295, 0.9104], ["O", 0.8193, 0.17, 0.7396], ["O", 0.6304, 0.048, 0.7006], ["O", 0.1946, 0.6239, 0.9171], ["O", 0.4674, 0.963, 0.6543], ["O", 0.1558, 0.6633, 0.7084], ["Al", 0.5122, 0.6824, 0.7203], ["Al", 0.084, 0.6426, 0.8926], ["O", 0.4133, 0.7622, 0.8591], ["Al", 0.8448, 0.5026, 0.6695], ["O", 0.6921, 0.436, 0.8493], ["O", 0.4503, 0.9513, 0.7532], ["O", 0.6698, 0.3757, 0.6546], ["Al", 0.7198, 0.9243, 0.8137], ["Be", 0.6087, 0.3329, 0.922], ["O", 0.4454, 0.0298, 0.8549], ["Be", 0.8737, 0.4006, 0.9466], ["Be", 0.0845, 0.2019, 0.808], ["Be", 0.2988, 0.684, 0.6914], ["O", 0.8042, 0.713, 0.8486], ["O", 0.1898, 0.797, 0.9619], ["O", 0.6287, 0.4585, 0.7525], ["Al", 0.6331, 0.1279, 0.8433], ["O", 0.6456, 0.7913, 0.9612], ["Be", 0.054, 0.4927, 0.7233], ["O", 0.9584, 0.4943, 0.8775], ["Be", 0.5666, 0.9251, 0.6744], ["O", 0.3199, 0.6399, 0.6587], ["O", 0.0935, 0.1188, 0.8365], ["O", 0.5241, 0.9285, 0.8985], ["O", 0.6323, 0.2592, 0.7291], ["O", 0.5497, 0.79, 0.8051], ["Be", 0.5359, 0.9298, 0.7259], ["Be", 0.0067, 0.8332, 0.6661], ["O", 0.4575, 0.7997, 0.7032], ["O", 0.0115, 0.8401, 0.7014], ["O", 0.2938, 0.5335, 0.8074], ["Al", 0.8111, 0.378, 0.861], ["Al", 0.2207, 0.4254, 0.7306], ["Be", 0.5191, 0.3067, 0.7387], ["Be", 0.3102, 0.5766, 0.9323], ["Be", 0.9447, 0.9653, 0.7765], ["Al", 0.3631, 0.1349, 0.9223], ["O", 0.9953, 0.5312, 0.961], ["O", 0.5469, 0.1763, 0.9294], ["O", 0.4612, 0.3344, 0.7061], ["O", 0.5617, 0.1958, 0.815], ["Al", 0.0285, 0.3339, 0.6695], ["O", 0.2325, 0.317, 0.8779], ["Be", 0.655, 0.6515, 0.9512], ["Be", 0.2365, 0.1965, 0.754], ["Be", 0.8736, 0.7411, 0.816], ["O", 0.2769, 0.4128, 0.9322]]}, "structure_after_r2scan": {"lattice_angstrom": [[9.567, 5.524, 0.0], [-9.567, 5.524, 0.0], [0.0, 0.0, 45.551]], "sites_fractional": [["Ga", 0.9969, 0.4971, 0.6155], ["Ga", 0.1637, 0.8334, 0.6149], ["Ga", 0.995, 0.9943, 0.6153], ["Ga", 0.1722, 0.3373, 0.6149], ["Ga", 0.3307, 0.666, 0.6183], ["Ga", 0.3296, 0.1688, 0.6166], ["Ga", 0.5006, 0.5043, 0.616], ["Ga", 0.6689, 0.8417, 0.6185], ["Ga", 0.5009, 0.9965, 0.6143], ["Ga", 0.6648, 0.3353, 0.6157], ["Ga", 0.8414, 0.6683, 0.6159], ["Ga", 0.8411, 0.1682, 0.6155], ["N", 0.1651, 0.6661, 0.6031], ["N", 0.3349, 0.0035, 0.602], ["N", 0.1637, 0.1653, 0.6025], ["N", 0.3368, 0.505, 0.6013], ["N", 0.498, 0.8287, 0.6021], ["N", 0.497, 0.334, 0.6023], ["N", 0.6719, 0.6722, 0.6045], ["N", 0.8324, 0.0001, 0.6006], ["N", 0.6697, 0.1681, 0.6035], ["N", 0.832, 0.4977, 0.6009], ["N", 0.0015, 0.8335, 0.5999], ["N", 0.0047, 0.3365, 0.6009], ["Ga", 0.1669, 0.6664, 0.5596], ["Ga", 0.3333, 0.0007, 0.5591], ["Ga", 0.166, 0.1662, 0.5593], ["Ga", 0.334, 0.5013, 0.559], ["Ga", 0.4998, 0.8315, 0.5594], ["Ga", 0.4993, 0.3334, 0.5593], ["Ga", 0.668, 0.6684, 0.5603], ["Ga", 0.8329, 0.9995, 0.5588], ["Ga", 0.6677, 0.1672, 0.5596], ["Ga", 0.8335, 0.5001, 0.5587], ["Ga", 0.0, 0.8333, 0.5583], ["Ga", 0.0007, 0.3338, 0.5587], ["N", 0.0, 0.5, 0.5449], ["N", 0.1667, 0.8333, 0.5449], ["N", 0.0, 0.0, 0.5449], ["N", 0.1667, 0.3333, 0.5449], ["N", 0.3333, 0.6667, 0.5449], ["N", 0.3333, 0.1667, 0.5449], ["N", 0.5, 0.5, 0.5449], ["N", 0.6667, 0.8333, 0.5449], ["N", 0.5, 0.0, 0.5449], ["N", 0.6667, 0.3333, 0.5449], ["N", 0.8333, 0.6667, 0.5449], ["N", 0.8333, 0.1667, 0.5449], ["Ga", 0.0, 0.5, 0.5019], ["Ga", 0.1667, 0.8333, 0.5019], ["Ga", 0.0, 0.0, 0.5019], ["Ga", 0.1667, 0.3333, 0.5019], ["Ga", 0.3333, 0.6667, 0.5019], ["Ga", 0.3333, 0.1667, 0.5019], ["Ga", 0.5, 0.5, 0.5019], ["Ga", 0.6667, 0.8333, 0.5019], ["Ga", 0.5, 0.0, 0.5019], ["Ga", 0.6667, 0.3333, 0.5019], ["Ga", 0.8333, 0.6667, 0.5019], ["Ga", 0.8333, 0.1667, 0.5019], ["N", 0.1667, 0.6667, 0.4879], ["N", 0.3333, 1.0, 0.4879], ["N", 0.1667, 0.1667, 0.4879], ["N", 0.3333, 0.5, 0.4879], ["N", 0.5, 0.8333, 0.4879], ["N", 0.5, 0.3333, 0.4879], ["N", 0.6667, 0.6667, 0.4879], ["N", 0.8333, 1.0, 0.4879], ["N", 0.6667, 0.1667, 0.4879], ["N", 0.8333, 0.5, 0.4879], ["N", 0.0, 0.8333, 0.4879], ["N", 1.0, 0.3333, 0.4879], ["Ga", 0.1667, 0.6667, 0.4449], ["Ga", 0.3333, 1.0, 0.4449], ["Ga", 0.1667, 0.1667, 0.4449], ["Ga", 0.3333, 0.5, 0.4449], ["Ga", 0.5, 0.8333, 0.4449], ["Ga", 0.5, 0.3333, 0.4449], ["Ga", 0.6667, 0.6667, 0.4449], ["Ga", 0.8333, 1.0, 0.4449], ["Ga", 0.6667, 0.1667, 0.4449], ["Ga", 0.8333, 0.5, 0.4449], ["Ga", 0.0, 0.8333, 0.4449], ["Ga", 1.0, 0.3333, 0.4449], ["N", 0.0, 0.5, 0.4309], ["N", 0.1667, 0.8333, 0.4309], ["N", 0.0, 0.0, 0.4309], ["N", 0.1667, 0.3333, 0.4309], ["N", 0.3333, 0.6667, 0.4309], ["N", 0.3333, 0.1667, 0.4309], ["N", 0.5, 0.5, 0.4309], ["N", 0.6667, 0.8333, 0.4309], ["N", 0.5, 0.0, 0.4309], ["N", 0.6667, 0.3333, 0.4309], ["N", 0.8333, 0.6667, 0.4309], ["N", 0.8333, 0.1667, 0.4309], ["Ga", 0.0, 0.5, 0.3879], ["Ga", 0.1667, 0.8333, 0.3879], ["Ga", 0.0, 0.0, 0.3879], ["Ga", 0.1667, 0.3333, 0.3879], ["Ga", 0.3333, 0.6667, 0.3879], ["Ga", 0.3333, 0.1667, 0.3879], ["Ga", 0.5, 0.5, 0.3879], ["Ga", 0.6667, 0.8333, 0.3879], ["Ga", 0.5, 0.0, 0.3879], ["Ga", 0.6667, 0.3333, 0.3879], ["Ga", 0.8333, 0.6667, 0.3879], ["Ga", 0.8333, 0.1667, 0.3879], ["N", 0.1667, 0.6667, 0.3738], ["N", 0.3333, 1.0, 0.3738], ["N", 0.1667, 0.1667, 0.3738], ["N", 0.3333, 0.5, 0.3738], ["N", 0.5, 0.8333, 0.3738], ["N", 0.5, 0.3333, 0.3738], ["N", 0.6667, 0.6667, 0.3738], ["N", 0.8333, 1.0, 0.3738], ["N", 0.6667, 0.1667, 0.3738], ["N", 0.8333, 0.5, 0.3738], ["N", 0.0, 0.8333, 0.3738], ["N", 1.0, 0.3333, 0.3738], ["H", 0.3333, 1.0, 0.3514], ["H", 0.1667, 0.1667, 0.3514], ["H", 0.3333, 0.5, 0.3514], ["H", 0.5, 0.8333, 0.3514], ["H", 0.6667, 0.6667, 0.3514], ["H", 0.6667, 0.1667, 0.3514], ["H", 0.8333, 0.5, 0.3514], ["H", 0.0, 0.8333, 0.3514], ["H", 1.0, 0.3333, 0.3514], ["Ga", 0.0042, 0.5059, 0.0005], ["Ga", 0.1676, 0.8308, 0.9999], ["Ga", 0.9931, 0.0103, 0.999], ["Ga", 0.168, 0.3335, 0.0033], ["Ga", 0.3291, 0.662, 0.0012], ["Ga", 0.3334, 0.169, 0.9964], ["Ga", 0.5039, 0.5006, 0.0004], ["Ga", 0.6632, 0.8282, 0.0006], ["Ga", 0.4969, 0.9881, 0.997], ["Ga", 0.6659, 0.3301, 0.006], ["Ga", 0.8335, 0.6695, 0.0016], ["Ga", 0.8471, 0.1734, 0.9949], ["N", 0.165, 0.6669, 0.0165], ["N", 0.3372, 0.0039, 0.0116], ["N", 0.1691, 0.167, 0.0137], ["N", 0.3358, 0.4963, 0.0148], ["N", 0.4964, 0.828, 0.0146], ["N", 0.4989, 0.3299, 0.014], ["N", 0.666, 0.6652, 0.0159], ["N", 0.824, 0.9992, 0.0146], ["N", 0.6681, 0.1613, 0.0107], ["N", 0.8327, 0.4991, 0.0145], ["N", 0.003, 0.8422, 0.0123], ["N", 0.0029, 0.3369, 0.0135], ["Ga", 0.1667, 0.667, 0.0579], ["Ga", 0.3344, 0.001, 0.0555], ["Ga", 0.1673, 0.1659, 0.0569], ["Ga", 0.3341, 0.5002, 0.0574], ["Ga", 0.4998, 0.8327, 0.0569], ["Ga", 0.4981, 0.3327, 0.0572], ["Ga", 0.6663, 0.667, 0.0576], ["Ga", 0.8316, 0.9996, 0.0567], ["Ga", 0.6669, 0.163, 0.056], ["Ga", 0.8345, 0.5012, 0.0577], ["Ga", 0.0013, 0.8357, 0.0561], ["Ga", 0.9995, 0.3334, 0.0569], ["N", 0.0, 0.5, 0.0711], ["N", 0.1667, 0.8333, 0.0711], ["N", 0.0, 0.0, 0.0711], ["N", 0.1667, 0.3333, 0.0711], ["N", 0.3333, 0.6667, 0.0711], ["N", 0.3333, 0.1667, 0.0711], ["N", 0.5, 0.5, 0.0711], ["N", 0.6667, 0.8333, 0.0711], ["N", 0.5, 0.0, 0.0711], ["N", 0.6667, 0.3333, 0.0711], ["N", 0.8333, 0.6667, 0.0711], ["N", 0.8333, 0.1667, 0.0711], ["Ga", 0.0, 0.5, 0.114], ["Ga", 0.1667, 0.8333, 0.114], ["Ga", 0.0, 0.0, 0.114], ["Ga", 0.1667, 0.3333, 0.114], ["Ga", 0.3333, 0.6667, 0.114], ["Ga", 0.3333, 0.1667, 0.114], ["Ga", 0.5, 0.5, 0.114], ["Ga", 0.6667, 0.8333, 0.114], ["Ga", 0.5, 0.0, 0.114], ["Ga", 0.6667, 0.3333, 0.114], ["Ga", 0.8333, 0.6667, 0.114], ["Ga", 0.8333, 0.1667, 0.114], ["N", 0.1667, 0.6667, 0.1281], ["N", 0.3333, 1.0, 0.1281], ["N", 0.1667, 0.1667, 0.1281], ["N", 0.3333, 0.5, 0.1281], ["N", 0.5, 0.8333, 0.1281], ["N", 0.5, 0.3333, 0.1281], ["N", 0.6667, 0.6667, 0.1281], ["N", 0.8333, 1.0, 0.1281], ["N", 0.6667, 0.1667, 0.1281], ["N", 0.8333, 0.5, 0.1281], ["N", 0.0, 0.8333, 0.1281], ["N", 1.0, 0.3333, 0.1281], ["Ga", 0.1667, 0.6667, 0.171], ["Ga", 0.3333, 1.0, 0.171], ["Ga", 0.1667, 0.1667, 0.171], ["Ga", 0.3333, 0.5, 0.171], ["Ga", 0.5, 0.8333, 0.171], ["Ga", 0.5, 0.3333, 0.171], ["Ga", 0.6667, 0.6667, 0.171], ["Ga", 0.8333, 1.0, 0.171], ["Ga", 0.6667, 0.1667, 0.171], ["Ga", 0.8333, 0.5, 0.171], ["Ga", 0.0, 0.8333, 0.171], ["Ga", 1.0, 0.3333, 0.171], ["N", 0.0, 0.5, 0.1851], ["N", 0.1667, 0.8333, 0.1851], ["N", 0.0, 0.0, 0.1851], ["N", 0.1667, 0.3333, 0.1851], ["N", 0.3333, 0.6667, 0.1851], ["N", 0.3333, 0.1667, 0.1851], ["N", 0.5, 0.5, 0.1851], ["N", 0.6667, 0.8333, 0.1851], ["N", 0.5, 0.0, 0.1851], ["N", 0.6667, 0.3333, 0.1851], ["N", 0.8333, 0.6667, 0.1851], ["N", 0.8333, 0.1667, 0.1851], ["Ga", 0.0, 0.5, 0.2281], ["Ga", 0.1667, 0.8333, 0.2281], ["Ga", 0.0, 0.0, 0.2281], ["Ga", 0.1667, 0.3333, 0.2281], ["Ga", 0.3333, 0.6667, 0.2281], ["Ga", 0.3333, 0.1667, 0.2281], ["Ga", 0.5, 0.5, 0.2281], ["Ga", 0.6667, 0.8333, 0.2281], ["Ga", 0.5, 0.0, 0.2281], ["Ga", 0.6667, 0.3333, 0.2281], ["Ga", 0.8333, 0.6667, 0.2281], ["Ga", 0.8333, 0.1667, 0.2281], ["N", 0.1667, 0.6667, 0.2421], ["N", 0.3333, 1.0, 0.2421], ["N", 0.1667, 0.1667, 0.2421], ["N", 0.3333, 0.5, 0.2421], ["N", 0.5, 0.8333, 0.2421], ["N", 0.5, 0.3333, 0.2421], ["N", 0.6667, 0.6667, 0.2421], ["N", 0.8333, 1.0, 0.2421], ["N", 0.6667, 0.1667, 0.2421], ["N", 0.8333, 0.5, 0.2421], ["N", 0.0, 0.8333, 0.2421], ["N", 1.0, 0.3333, 0.2421], ["H", 0.3333, 1.0, 0.2645], ["H", 0.1667, 0.1667, 0.2645], ["H", 0.3333, 0.5, 0.2645], ["H", 0.5, 0.8333, 0.2645], ["H", 0.6667, 0.6667, 0.2645], ["H", 0.6667, 0.1667, 0.2645], ["H", 0.8333, 0.5, 0.2645], ["H", 0.0, 0.8333, 0.2645], ["H", 1.0, 0.3333, 0.2645], ["O", 0.6715, 0.9956, 0.8446], ["O", 0.0403, 0.3165, 0.7988], ["Al", 0.401, 0.3554, 0.874], ["O", 0.9044, 0.6665, 0.7412], ["Al", 0.1436, 0.765, 0.7941], ["O", 0.529, 0.5344, 0.8673], ["Be", 0.1747, 0.3321, 0.9077], ["Al", 0.3925, 0.5022, 0.7826], ["O", 0.8445, 0.8859, 0.8027], ["O", 0.8034, 0.5964, 0.7971], ["O", 0.6927, 0.6404, 0.9166], ["Be", 0.3942, 0.3807, 0.9416], ["O", 0.8611, 0.2645, 0.9558], ["O", 0.1653, 0.8656, 0.6551], ["O", 0.9743, 0.1127, 0.968], ["O", 0.3833, 0.0581, 0.7022], ["O", 0.9055, 0.6657, 0.6535], ["Be", 0.8905, 0.5235, 0.7886], ["Be", 0.1264, 0.487, 0.7876], ["O", 0.7358, 0.535, 0.696], ["Al", 0.573, 0.6604, 0.895], ["O", 0.6977, 0.2234, 0.8799], ["Be", 0.7396, 0.0464, 0.7587], ["O", 0.5233, 0.4726, 0.8012], ["O", 0.6821, 0.8244, 0.8796], ["Al", 0.0944, 0.1327, 0.8769], ["O", 0.0763, 0.3764, 0.7057], ["O", 0.681, 0.9084, 0.6568], ["Be", 0.8264, 0.8355, 0.8702], ["Al", 0.3376, 0.0154, 0.7664], ["Be", 0.8543, 0.0045, 0.6662], ["O", 0.809, 0.2812, 0.8315], ["Al", 0.3117, 0.1762, 0.6985], ["O", 0.179, 0.8078, 0.872], ["Be", 0.5835, 0.8802, 0.8687], ["O", 0.0462, 0.5814, 0.7971], ["O", 0.4394, 0.6466, 0.7573], ["O", 0.9973, 0.7296, 0.9119], ["O", 0.6744, 0.7157, 0.7149], ["O", 0.0974, 0.1036, 0.7828], ["O", 0.8258, 0.3744, 0.7726], ["Al", 0.1127, 0.9014, 0.8949], ["Be", 0.0003, 0.0476, 0.7189], ["Be", 0.6608, 0.5301, 0.7819], ["Al", 0.3779, 0.7074, 0.8231], ["O", 0.3696, 0.1798, 0.7538], ["O", 0.2705, 0.6095, 0.9645], ["Al", 0.8356, 0.6248, 0.9288], ["Al", 0.1291, 0.0145, 0.8134], ["O", 0.2832, 0.3615, 0.7585], ["Al", 0.3317, 0.993, 0.6662], ["O", 0.9225, 0.9364, 0.7443], ["O", 0.8826, 0.0425, 0.6996], ["Be", 0.5496, 0.133, 0.7096], ["Al", 0.4679, 0.8176, 0.7718], ["O", 0.1647, 0.15, 0.7197], ["O", 0.3042, 0.9523, 0.9163], ["O", 0.3335, 0.2058, 0.9566], ["Al", 0.5691, 0.8629, 0.9345], ["Al", 0.8468, 0.7797, 0.7231], ["O", 0.9628, 0.447, 0.656], ["Be", 0.7849, 0.0931, 0.7101], ["Be", 0.4067, 0.1113, 0.8303], ["O", 0.0413, 0.8297, 0.8126], ["Be", 0.7884, 0.2969, 0.7398], ["O", 0.4794, 0.4978, 0.6568], ["O", 0.1357, 0.4998, 0.7524], ["O", 0.8068, 0.6765, 0.9631], ["Al", 0.5739, 0.4394, 0.6782], ["Be", 0.3239, 0.8878, 0.9444], ["O", 0.022, 0.2002, 0.9068], ["O", 0.7647, 0.4376, 0.9301], ["O", 0.3172, 0.7896, 0.7979], ["O", 0.9491, 0.9381, 0.6535], ["O", 0.3227, 0.1495, 0.6582], ["Al", 0.7705, 0.4953, 0.7309], ["O", 0.7288, 0.0357, 0.9279], ["Be", 0.3362, 0.5054, 0.6687], ["Be", 0.155, 0.6421, 0.9506], ["O", 0.5201, 0.5011, 0.9606], ["O", 0.7713, 0.0819, 0.7911], ["Be", 0.6811, 0.5741, 0.8544], ["Al", 0.8632, 0.2679, 0.7965], ["Al", 0.3643, 0.8879, 0.8774], ["Al", 0.906, 0.1471, 0.9363], ["Al", 0.0811, 0.7607, 0.7257], ["O", 0.6271, 0.9025, 0.7482], ["O", 0.1719, 0.8555, 0.7583], ["O", 0.2156, 0.0922, 0.8967], ["Al", 0.6347, 0.1099, 0.9099], ["O", 0.4707, 0.9235, 0.9576], ["O", 0.8862, 0.4392, 0.7159], ["O", 0.9004, 0.1707, 0.6537], ["O", 0.9777, 0.939, 0.8807], ["O", 0.1912, 0.3673, 0.6551], ["O", 0.2932, 0.0318, 0.805], ["O", 0.3538, 0.5321, 0.7046], ["Al", 0.5526, 0.3517, 0.823], ["O", 0.402, 0.2546, 0.8445], ["O", 0.4654, 0.6862, 0.9193], ["O", 0.4644, 0.3342, 0.9102], ["O", 0.8171, 0.1735, 0.739], ["O", 0.6271, 0.0493, 0.7005], ["O", 0.1947, 0.6294, 0.9171], ["O", 0.4648, 0.9637, 0.6543], ["O", 0.1547, 0.6672, 0.7078], ["Al", 0.509, 0.6828, 0.7204], ["Al", 0.0842, 0.6474, 0.8924], ["O", 0.4121, 0.7684, 0.8589], ["Al", 0.8465, 0.4991, 0.6726], ["O", 0.6904, 0.441, 0.8494], ["O", 0.4473, 0.9549, 0.7527], ["O", 0.6707, 0.3762, 0.6555], ["Al", 0.7164, 0.9306, 0.8131], ["Be", 0.6076, 0.3374, 0.9217], ["O", 0.4451, 0.0363, 0.8549], ["Be", 0.8728, 0.4052, 0.9464], ["Be", 0.0807, 0.2071, 0.8075], ["Be", 0.2965, 0.6891, 0.6907], ["O", 0.8007, 0.7186, 0.8483], ["O", 0.1901, 0.8005, 0.9617], ["O", 0.6241, 0.4605, 0.7525], ["Al", 0.6324, 0.1341, 0.8429], ["O", 0.6456, 0.7954, 0.9608], ["Be", 0.0522, 0.4959, 0.722], ["O", 0.9593, 0.4983, 0.8774], ["Be", 0.5647, 0.9262, 0.6743], ["O", 0.3184, 0.6401, 0.6586], ["O", 0.0918, 0.1257, 0.8362], ["O", 0.5236, 0.934, 0.8984], ["O", 0.6309, 0.2625, 0.7287], ["O", 0.5463, 0.7952, 0.805], ["Be", 0.5328, 0.9309, 0.7257], ["Be", 0.0034, 0.83, 0.6663], ["O", 0.4547, 0.8003, 0.703], ["O", 0.0085, 0.8388, 0.7013], ["O", 0.2902, 0.5383, 0.8071], ["Al", 0.8109, 0.3842, 0.8607], ["Al", 0.2186, 0.4295, 0.7307], ["Be", 0.5155, 0.3088, 0.7387], ["Be", 0.3094, 0.5805, 0.9322], ["Be", 0.9427, 0.9683, 0.7761], ["Al", 0.3618, 0.1388, 0.9218], ["O", 0.995, 0.5347, 0.9608], ["O", 0.5463, 0.1811, 0.929], ["O", 0.4592, 0.335, 0.7059], ["O", 0.5591, 0.2001, 0.8145], ["Al", 0.0276, 0.333, 0.6694], ["O", 0.2312, 0.3229, 0.8777], ["Be", 0.6541, 0.6554, 0.9509], ["Be", 0.2345, 0.2004, 0.7539], ["Be", 0.8698, 0.7467, 0.8157], ["O", 0.2764, 0.4165, 0.9321]]}, "definitions": "The barrier for holes is the channel's valence edge less the insulator's, and that for electrons is the insulator's conduction edge less the channel's. By our own rule, the glass's valence edge passes over one filled level for every 20 anions, which in oxides usually puts it 0.2 to 0.7 eV under the highest, and with nitrogen can put it further. Its conduction edge passes over up to as many empty levels that are spread over fewer than ten atoms.", "run_times": ["r²SCAN and HSE06 on the channel's crystal (4 atoms): 11 s on 16 vCPUs (Intel Xeon).", "melt, quench and vibrations of the glass with PET-MAD, 6 runs (135 atoms): 2,128 to 3,064 s each on 4 vCPUs (AMD EPYC).", "r²SCAN relaxation of the glass in the DFT code, 6 runs (135 atoms): 170 to 282 s each on 16 vCPUs (AMD EPYC, Intel Xeon).", "levels of the glass in the DFT code, once with HSE06 and twice with dielectric-dependent PBE0, 6 runs (135 atoms): 142 to 281 s each on 16 vCPUs (AMD EPYC, Intel Xeon).", "melt and quench of the insulator on the channel with PET-MAD, 10 runs (321 atoms): 1,097 to 2,917 s each on 16 vCPUs (AMD EPYC, Intel Xeon).", "r²SCAN relaxation of the stack in the DFT code, 10 runs (411 atoms): 335 to 774 s each on 16 vCPUs (AMD EPYC, Intel Xeon)."]}